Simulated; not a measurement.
{"formula": "Mn2Al3Si3O11(OH)3", "space_group": "P2_1/m", "property": "relaxed structure and ground state", "method": {"name": "HSEsol", "program": "dft", "in_general": "The crystal is relaxed with density functional theory in a plane-wave PAW code, using HSEsol, a hybrid of PBEsol with a quarter of exact exchange at short range, with spin. DFT starts from a learned potential's guess (PET-MAD or PET-OMat) where that lies near the starting structure, and from the starting structure too where the guess goes far. A few collinear magnetic orders are tried wherever a moment survives, and the relaxation keeps the starting symmetry unless such an order lowers it. All this is at 0 K, for perfectly ordered crystals, without zero-point energy, spin–orbit coupling, a Hubbard U or long-range dispersion forces. Here r²SCAN relaxes each crystal first and searches its magnetic orders. HSEsol then relaxes it again on a coarser k-mesh, and its energy is corrected to the usual mesh by the change that r²SCAN shows between the two. In HSE06, where we tested it, that leaves an error of about 2 meV per atom in an insulator, and up to 20 in a metal. Where both functionals give a crystal no moments and a gap of over 0.15 eV, and r²SCAN shows that the coarser mesh displaces its structure, that is corrected in the same way.", "caveats": ["HSEsol keeps HSE06's screening length, which HSE06's authors chose partly by its agreement with 13 solids' measured band gaps, and this crystal may have been among them.", "This is ideal sursassite. The mineral also holds some Ca, Mg and Fe."]}, "values": {"volume_Å3_per_atom": 8.89, "density_g_per_cm3": 3.75, "formation_energy_eV_per_atom": -2.612, "band_gap_eV": 5.08, "least_direct_gap_eV": 5.08, "magnetic_order": "antiferromagnetic", "net_spin_moment_μB_per_formula_unit": 0.0, "largest_atomic_spin_moment_μB": 4.25}, "structure": {"cell": {"a": 8.585, "b": 5.712, "c": 9.597, "beta": 109.19}, "sites": [["Mn", "2e", 0.2465, 0.25, 0.3285], ["Mn", "2e", 0.3346, 0.25, 0.6876], ["Al", "2a", 0, 0, 0], ["Al", "2b", 0.5, 0, 0], ["Al", "2c", 0, 0, 0.5], ["H", "2e", 0.0565, 0.25, 0.7351], ["H", "2e", 0.2102, 0.25, 0.9703], ["H", "2e", 0.4473, 0.25, 0.1779], ["Si", "2e", 0.6561, 0.25, 0.4878], ["Si", "2e", 0.7074, 0.25, 0.8062], ["Si", "2e", 0.8065, 0.25, 0.1941], ["O", "2e", 0.0595, 0.25, 0.632], ["O", "2e", 0.0892, 0.25, 0.9237], ["O", "2e", 0.4115, 0.25, 0.0674], ["O", "2e", 0.4926, 0.25, 0.3495], ["O", "2e", 0.5721, 0.25, 0.8937], ["O", "2e", 0.5897, 0.25, 0.6318], ["O", "2e", 0.911, 0.25, 0.0807], ["O", "2e", 0.9504, 0.25, 0.3603], ["O", "4f", 0.1845, 0.5153, 0.1693], ["O", "4f", 0.2286, 0.513, 0.5004], ["O", "4f", 0.3094, 0.5215, 0.8316]], "relaxed_in": "HSEsol", "starting_structure": "a measured one from the Crystallography Open Database", "before_relaxation": {"space_group": "P2_1/m", "cell": {"a": 8.709, "b": 5.794, "c": 9.779, "beta": 108.95}, "sites": [["Mn", "2e", 0.2283, 0.25, 0.3252], ["Mn", "2e", 0.33, 0.25, 0.6869], ["Al", "2a", 0, 0, 0], ["Al", "2b", 0.5, 0, 0], ["Al", "2c", 0, 0, 0.5], ["H", "2e", 0.06, 0.25, 0.731], ["H", "2e", 0.2068, 0.25, 0.966], ["H", "2e", 0.44, 0.25, 0.176], ["Si", "2e", 0.6545, 0.25, 0.4941], ["Si", "2e", 0.7065, 0.25, 0.8067], ["Si", "2e", 0.8072, 0.25, 0.1917], ["O", "2e", 0.0627, 0.25, 0.631], ["O", "2e", 0.0879, 0.25, 0.9272], ["O", "2e", 0.4152, 0.25, 0.0706], ["O", "2e", 0.4888, 0.25, 0.3565], ["O", "2e", 0.5714, 0.25, 0.8935], ["O", "2e", 0.5893, 0.25, 0.6366], ["O", "2e", 0.9141, 0.25, 0.0807], ["O", "2e", 0.9487, 0.25, 0.3515], ["O", "4f", 0.1858, 0.5177, 0.1668], ["O", "4f", 0.2399, 0.5132, 0.4995], ["O", "4f", 0.3093, 0.5246, 0.837]]}}, "measured": ["The calculation began from the structure of COD 9013690 (Nagashima et al., American Mineralogist, 2009, doi:10.2138/am.2009.3223)."], "notes_on_the_results": {"notes": ["Relaxed Mn₂Al₃Si₃O₁₁(OH)₃: space group P2_1/m, 50 atoms in the primitive cell, 8.89 Å³ per atom, 3.75 g/cm³", "Neighbours: Mn1 has 6 O (5 at 2.06 to 2.27 and 1 at 2.66 Å) [MnO₆ octahedron, uneven bonds, angles 68 to 104°; 3 more O at 3.07 to 3.15 Å]. Mn2 has 7 O at 2.14 to 2.42 Å. Al1 and Al2 have 6 O at 1.83 to 1.97 Å [AlO₆ octahedron, angles 82 to 98°]. Al3 has 6 O (2 at 1.87, 2 at 1.91 and 2 at 1.96 Å) [AlO₆ octahedron, angles 82 to 98°]. H1, H2 and H3 have 1 O at 0.99 to 1.00 Å, and face 1 O at 1.56 to 1.74 Å (O–H···O 170 to 177°). Si1, Si2 and Si3 have 4 O at 1.58 to 1.67 Å [SiO₄ tetrahedron, angles 103 to 114°]. O1 has 1 H at 1.00 Å, 2 Al at 1.87 Å (Al–O–Al 100°) and 1 Mn at 2.24 Å. O2 and O3 have 1 H at 0.99 to 1.00 Å and 2 Al at 1.83 to 1.88 Å (Al–O–Al 99 to 102°). O4 has 1 H at 1.56 Å on another atom, 1 Si at 1.58 Å and 1 Mn at 2.06 Å (Si–O–Mn 133°). O5 has 1 Si at 1.64 Å, 2 Al at 1.97 Å and 1 Mn at 2.33 Å. O6 has 2 Si at 1.65 and 1.66 Å (126° apart) and 1 Mn at 2.42 Å. O7 has 1 Si at 1.62 Å and 2 Al at 1.90 Å. O8 has 1 Si at 1.67 Å, 2 Al at 1.91 Å and 1 Mn at 2.66 Å. O9 and O11 have 1 Si at 1.60 to 1.61 Å, 1 Al at 1.86 to 1.89 Å (Si–O–Al 117 to 120°) and 1 Mn at 2.09 to 2.14 Å. O10 has 1 Si at 1.66 Å, 1 Al at 1.96 Å (Si–O–Al 127°) and 2 Mn at 2.27 and 2.29 Å. The shortest Al–Al distance is 2.86 Å, Si–Si 2.94 Å, Al–Si 2.96 Å, Mn–Si 3.02 Å, Mn–Al 3.18 Å and Mn–Mn 3.28 Å.", "Formation energy: −2.612 eV per atom, from antiferromagnetic δ-Mn (space group Im-3m, not its usual form), fcc Al (space group Fm-3m), H₂ molecules, Si (space group Fd-3m) and O₂ molecules.", "Magnetism: antiferromagnetic, with no net moment. Spins are opposed in all of the Mn1–Mn2 pairs at 3.28 Å and in none at 4.63 Å. The spins form alternating (001) layers, 3.2 to 5.8 Å apart. The moments within atomic spheres, whose radii are about 0.4 of each atom's shortest bond and so grow with it, are Mn1 ±4.15, Mn2 ±4.25, O4 ±0.03 μB. r²SCAN searched the magnetic orders from six collinear starts, and its best with opposed spins was then relaxed in HSEsol, as were parallel spins. In HSEsol it lies 4.8 meV per Mn below them. In r²SCAN itself, the best order with opposed spins lies 4.4 meV per Mn below parallel spins.", "r²SCAN had relaxed the crystal to 9.09 Å³ per atom.", "Band gap (HSEsol): 5.08 eV, direct, at Γ. The valence bands are as high at the zone-boundary point k = (0.5, 0, 0), to within 0.01 eV. On this structure r²SCAN's gap is 3.60 eV, and direct. Here k is in the reciprocal axes of the conventional cell."]}, "run_times": {"this_calculation": ["The learned potential PET-OMat, first guess at the structure, which DFT may not use (50 atoms): 17 s on 4 vCPUs (AMD EPYC).", "r²SCAN single point, 12 runs (50 atoms, spin-polarised): from 7 s (18 k-points, light settings) to 71 s (96 k-points) on 16 vCPUs, summing to 5.8 min.", "r²SCAN single point, 2 runs (50 atoms, 8 k-points, spin-polarised): 32 to 48 s each on 4 vCPUs (Intel Xeon).", "r²SCAN relaxation (50 atoms, 24 k-points, spin-polarised, 5 steps): 24 s on 16 vCPUs (AMD EPYC).", "HSEsol single point, 4 runs (50 atoms, 8 k-points, spin-polarised): 5.1 to 8.9 min each on 16 vCPUs (Intel Xeon), summing to 28 min.", "PBEsol+U single point, 2 runs (50 atoms, 9 k-points, spin-polarised): 33 to 43 s each on 4 vCPUs (Intel Xeon).", "HSEsol relaxation, 2 runs (50 atoms, 8 k-points, spin-polarised, 6 steps): 13 to 19 min each on 16 vCPUs.", "r²SCAN single point with band energies, 2 runs (50 atoms, 96 k-points, spin-polarised): 2.1 min (bands at 26 k-points) and 3.2 min (bands at 61 k-points) on 16 vCPUs (Intel Xeon).", "HSEsol single point with band energies (50 atoms, 12 k-points, bands at 4 k-points, spin-polarised): 12 min on 16 vCPUs (Intel Xeon).", "Together these used 23 vCPU-hours."]}}